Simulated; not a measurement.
{"formula": "UH2Br2", "space_group": "C2/m", "property": "electric field gradients and quadrupole couplings", "method": {"name": "r²SCAN+rVV10", "program": "dft", "known_error": "In our tests on 74 crystals, none a known magnet or with a U, 83 quadrupole couplings lay typically 10% from the measured ones, but small ones can be far off, and in four salts with nearly degenerate d orbitals Fe's Mössbauer splittings were mostly 1.6 to 3 times too large."}, "notes": ["The gradients are for atoms at rest. Vzz is the tensor's principal value of largest size. A coupling is the size of eQVzz/h, for the isotope's tabulated quadrupole moment Q (Stone, IAEA, INDC(NDS)-0833, 2021).", "Spin–orbit coupling is left out, which can move the gradients at and beside U. In our tests it moved some heavy elements' by next to nothing, and Bi's in Bi₂Se₃ by over half.", "The gradients are those of the magnetic state, whose order, uneven filling of the orbitals or slight distortion can give a site a gradient or an asymmetry that the structure's symmetry forbids. Where it makes a site's atoms differ, the largest is given. An NQR line leaves out the hyperfine field of that order, which would split it.", "Our tests had no ²H.", "The remaining notes are on the crystal's structure and ground state.", "A partly filled 5f shell has several states in r²SCAN, and a calculation can end in one that is up to 0.1 eV per atom above the lowest, with another gap and another ranking of the magnetic orders. An order of the 5f electrons can distort a crystal far more here than it really does: in our tests it strained a cubic one by 3.5%.", "The ground state's moments on uranium are the spins alone, without the orbital moments that spin–orbit coupling brings. The real moments on uranium, and their order, may be quite different, or they may vanish.", "r²SCAN puts the filled 5f levels of uranium too high and the empty ones too low, so the real gap may be much wider than r²SCAN's, as it was by 1.5 to 2 eV in our tests of three dioxides.", "With spin–orbit coupling a gap in r²SCAN+rVV10 is usually too narrow, so it needn't be nearer the real one than the gap without.", "r²SCAN+rVV10 can choose the wrong magnetic order, or give one to a crystal that really has none."], "values": {"sites": {"U": {"Vzz_1e21_V_per_m2": null}, "H": {"Vzz_1e21_V_per_m2": -0.55, "asymmetry": 0.02, "isotope": "2H", "quadrupole_coupling_size_MHz": 0.038, "highest_NQR_line_MHz": 0.029}, "Br": {"Vzz_1e21_V_per_m2": 5.28, "asymmetry": 0.17, "Vzz_axis": "towards a neighbouring H", "isotope": "79Br", "quadrupole_coupling_size_MHz": 39.4, "highest_NQR_line_MHz": 19.8}}}, "structure": {"cell": {"a": 6.469, "b": 3.699, "c": 7.838, "beta": 106.85}, "sites": [["U", "2a", 0, 0, 0], ["H", "4i", 0.3524, 0, 0.0577], ["Br", "4i", 0.2391, 0, 0.7121]], "relaxed_in": "r²SCAN+rVV10", "starting_structure": "a calculated one from the Alexandria database"}, "ground_state": {"method": "r²SCAN+rVV10", "program": "dft", "energy_above_hull_meV_per_atom": 43, "magnetic_order": "ferromagnetic", "kind_of_order_is_decided_in_this_method": false}, "notes_on_the_results": {"notes": ["In 10²¹ V/m², Vzz comes out as +42.7 (asymmetry 0.67) at U. That isn't given as a value, since the f shell may be partly filled, and this calculation can't be relied on for which of its orbitals are filled.", "By Löwdin's projections, Br's p orbital along the axis of Vzz holds 1.70 electrons, and the two across it 1.74 each on average. These counts move charge from anions to cations, so they compare only between sites with like neighbours, and to about 0.03 electron. In our tests an imbalance of under 0.2 electron followed the gradient poorly.", "The remaining notes are on the crystal's structure and ground state.", "The crystal's relaxation began in space group R-3m with 5 atoms in the primitive cell, and didn't keep that symmetry."]}, "run_times": {"this_property": ["r²SCAN+rVV10 single point with electric field gradients (5 atoms, 400 k-points, spin-polarised): 2.9 min on 4 vCPUs (Intel Xeon).", "r²SCAN+rVV10 single point (5 atoms, 400 k-points, spin-polarised): 2.6 min on 4 vCPUs (Intel Xeon).", "Together these used 22 vCPU-minutes."]}}